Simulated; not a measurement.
{"formula": "CaZn2MnF8", "space_group": "I-4", "property": "magnetocrystalline anisotropy and orbital moments", "method": {"name": "r²SCAN with spin–orbit coupling, in the projected form, by second variation", "program": "dft", "known_error": "On insulators with first-row d³ or high-spin d⁵ ions in our tests, it missed the measured anisotropy by up to 0.35 meV per magnetic atom. On eight of those in the DFT code, second variation missed by up to 0.13 meV, which was half of that crystal's measured value, and gave the wrong sign for one with a tiny anisotropy. r²SCAN has no unique form for spins that can tilt. On 60 random magnets with small cells, in the DFT code but with older PAW data and coarser k-meshes, the spin–orbit part in its multicollinear form, which we trust less, differed from the projected form's by a median of 21%, and had the other sign for 6. In the projected form, second variation came within 10% of self-consistent runs for 56 of the 58 of those that had both."}, "notes": ["These values belong to the calculated collinear order, which may well not be the real one, and another order would have others.", "The anisotropy is for 0 K, and includes the dipolar energy.", "The remaining notes are on the crystal's structure and ground state.", "In our tests on five chlorides and bromides, the gap in r²SCAN with a U was up to 1.5 eV too narrow. We have tested no fluoride, whose gap may be several eV too narrow.", "r²SCAN+U can choose the wrong magnetic order, or give one to a crystal that really has none."], "caution": "Some of these results are doubtful; see the notes after them.", "structure": {"cell": {"a": 5.18, "c": 10.783}, "sites": [["Ca", "2a", 0, 0, 0], ["Zn", "2b", 0, 0, 0.5], ["Zn", "2c", 0, 0.5, 0.25], ["Mn", "2d", 0, 0.5, 0.75], ["F", "8g", 0.1806, 0.2619, 0.5928], ["F", "8g", 0.1931, 0.7624, 0.1627]], "relaxed_in": "r²SCAN+U (U = 1.7 eV on Mn)", "starting_structure": "a calculated one from the Alexandria database"}, "values": {"anisotropy_constant_MJ_per_m3": -0.012, "anisotropy_energy_meV_per_magnetic_atom": -0.01, "easy_plane_at_right_angles_to": "c", "direction_is_clear_of_the_known_error": false, "spin_magnetisation_T": 0.4}, "ground_state": {"method": "r²SCAN+U", "program": "dft", "energy_above_hull_meV_per_atom": 27, "magnetic_order": "ferromagnetic", "kind_of_order_is_decided_in_this_method": false}, "notes_on_the_results": {"notes": ["Spin–orbit coupling is added to the collinear state by second variation. In r²SCAN the spin moments within atomic spheres are Mn 4.38 μB. This calculation leaves out the U, so its moments and gap differ from the ground state's. Without spin–orbit coupling, and on a rough k-mesh, the gap is about 3.4 eV.", "The spins come out lying in the plane at right angles to c. Along c they cost 0.0105 meV per magnetic atom more, so K = −0.0116 MJ/m³, to within about 0.0001 from the k-points and their smearing. K is less than semilocal functionals usually miss by in an insulator, so which direction is easier isn't settled.", "In meV per magnetic atom, the energy along a less that along c is made of −0.0011 from spin–orbit coupling in second variation and −0.0094 from the dipolar fields between the atoms (without a sample's shape). Half the change in each element's spin–orbit energy is Ca +0.0000, Zn +0.0001, Mn −0.0022, F +0.0012. That splits what two elements cause together equally between them, and would add up to the first part if second order were exact.", "Orbital moments projected on orthogonalised (Löwdin) atomic orbitals are all under 0.002 μB.", "The anisotropy field 2|K|/M would be 0.073 T, but no field, magnetic hardness or energy product is given as a value, since K's sign isn't settled.", "The dipolar part is summed over the spin density of the run without spin–orbit coupling. It leaves out each atom's field on itself, taking an atom to be all the points that lie nearest to it. With touching spheres as the atoms, it would be −0.0100 meV per magnetic atom, in place of −0.0094.", "In its projected form, r²SCAN sees the spin density only along the direction that is being tested, so a tilt of the spins away from that direction has no exchange field.", "The finest k-mesh has 600 points, with a smearing of 0.05 eV. The directions are compared by their free energies at that smearing. The PAW data and the cutoff, of 627 eV, are the defaults of the DFT code.", "The remaining notes are on the crystal's structure and ground state.", "The magnetic order is undecided, since the lowest states are too close to rank with confidence.", "The gap depends on the order: in r²SCAN+U and on the same k-points, another state, with opposed spins and no net moment, has a gap that is 0.17 eV wider."]}, "run_times": {"this_property": ["r²SCAN single point (12 atoms, 75 k-points, spin-polarised): 16 s on 4 vCPUs (Intel Xeon).", "NumPy and SciPy, dipolar sum over the spin density: 9 s on 4 vCPUs (Intel Xeon).", "r²SCAN single point with force-theorem magnetic anisotropy, continued from the converged state (12 atoms, 75 k-points, 600-point k-mesh for the non-self-consistent bands, spin-polarised): 2.5 min on 4 vCPUs (Intel Xeon).", "Together these used 12 vCPU-minutes."]}}